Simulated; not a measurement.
{"formula": "PaTcH5", "space_group": "Immm", "property": "magnetic ground state among collinear orders", "method": {"name": "r²SCAN", "program": "dft", "known_error": "On compounds of Ce, Yb and the actinides in our tests, it told rightly whether a magnet has a net moment or is an antiferromagnet in 29 of 41, and gave moments to 30 of 43 that have no magnetic order. Its competing phases and elements may have used any of our builds. Put on one zero, their energies agreed within 0.13 meV per atom in nine of ten, but about one magnetic run in fifty ended in another state."}, "notes": ["The moments are spins alone, and a site's is that within a sphere whose radius is about 0.4 of its atom's shortest bond.", "The values with spin–orbit coupling rest on a further run, with no atom moved and the spins started along c. All the others leave it out.", "Few compounds of Pa have been made, so a missing competing phase is likelier than usual.", "A partly filled 5f shell has several states in r²SCAN, and a calculation can end in one that is up to 0.1 eV per atom above the lowest, with another gap and another ranking of the magnetic orders. In our tests, r²SCAN's volumes for metals with moments on uranium, plutonium or americium ran from 6% too small to 15% too large.", "DFT can miss strong correlation in the 5f bands of protactinium, so the real states at the Fermi level may be quite different."], "caution": "Some of these results are doubtful; see the notes after them.", "values": {"magnetic_order": "antiferromagnetic", "kind_of_order_is_decided_in_this_method": true, "net_moment_μB_per_formula_unit": 0.0, "site_moments_μB": {"Pa": [0.33, -0.33]}, "with_spin_orbit": {"sizes_of_spin_moments_μB": {"Pa": 0.25}}, "without_it_on_the_same_k_points": {"sizes_of_spin_moments_μB": {"Pa": 0.33}}, "list_of_orders": [{"order": "the ground state's order (spins opposed in all of the Pa–Pa pairs at 3.88 Å and half at 4.45 Å)", "energy_meV_per_magnetic_atom": -20}, {"order": "parallel spins (0.4 μB on only half of the Pa)", "energy_meV_per_magnetic_atom": -3.4}, {"order": "parallel spins", "energy_meV_per_magnetic_atom": -2.3}, {"order": "spins opposed in none of the Pa–Pa pairs at 3.88 Å and half at 4.45 Å (0.2 μB on Pa)", "energy_meV_per_magnetic_atom": -1.9}, {"order": "no moments", "energy_meV_per_magnetic_atom": 0}]}, "structure": {"cell": {"a": 3.873, "b": 4.62, "c": 6.577}, "sites": [["Pa", "2a", 0, 0, 0], ["Tc", "2c", 0.5, 0.5, 0], ["H", "2d", 0.5, 0, 0.5], ["H", "8l", 0, 0.2803, 0.325]], "relaxed_in": "r²SCAN", "starting_structure": "a calculated one from the Alexandria database"}, "ground_state": {"method": "r²SCAN", "program": "dft", "energy_above_hull_meV_per_atom": 3}, "notes_on_the_results": {"notes": ["By their coarse meshes of k-points, the list's energies can be several meV off.", "The moments on protactinium are the spins alone, without the orbital moment, which opposes the spin and is usually as large or larger. The real moments on protactinium, and their order, may be quite different, and in many such metals they vanish.", "Spins are opposed in all of the Pa–Pa pairs at 3.87 Å and in half at 4.46 Å. The spins form alternating (101) layers, 3.3 Å apart. Only some starts reach its moments, and DFT often gives such a metal moments that the real one lacks, so this one's may not be real.", "This is the lowest state found from six collinear starts. The list's distances and energies, per Pa, are from rougher runs with fewer k-points, on the structure relaxed from parallel spins. With the two compared states relaxed and with the full k-points, this state lies 22 meV per Pa below the state without moments.", "Spin–orbit coupling takes the ground state's density of states at the Fermi level from 0.19 to 0.24 per eV per atom."]}}